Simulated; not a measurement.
{"formula": "Rb4NpO5", "space_group": "I4", "property": "Mössbauer parameters", "of": {"nucleus": "237Np"}, "method": {"name": "r²SCAN", "program": "dft", "known_error": "In our tests its isomer shifts missed 6 measured ones by 6 mm/s on average, of a range of 92."}, "notes": ["The parameters are for atoms at rest. They are calculated with harder PAW data than usual. Velocities are for the γ ray of 59.54 keV. They are calculated without the U, on the structure and in the magnetic order that r²SCAN+U gave. The coupling is eQVzz, for the ground level's tabulated quadrupole moment Q of +3886 mb (Stone, IAEA, INDC(NDS)-0833, 2021).", "The isomer shift is against NpAl₂, from the density at the nucleus by a straight line that is fitted to the measured shifts of 6 sites. So few sites, of which only one is in a metal, make the known error itself unsure. The one of Np(VI) was missed by 16 mm/s when it was left out of the fit. We haven't compared this nucleus's calculated couplings with measured ones.", "Spin–orbit coupling is left out, which can move the gradients at and beside Np. In our tests it moved some heavy elements' by next to nothing, and Bi's in Bi₂Se₃ by over half.", "The gradients are those of the magnetic state, whose order, uneven filling of the orbitals or slight distortion can give a site a gradient or an asymmetry that the structure's symmetry forbids.", "The remaining notes are on the crystal's structure and ground state.", "The ground state's moments on neptunium are the spins alone, without the orbital moments that spin–orbit coupling brings. The real moments on neptunium, and their order, may be quite different, or they may vanish.", "With spin–orbit coupling a gap in r²SCAN+U is usually too narrow, so it needn't be nearer the real one than the gap without.", "r²SCAN+U can choose the wrong magnetic order, or give one to a crystal that really has none."], "caution": "The crystal's structure or ground state is in some doubt; see the notes after the results.", "structure": {"cell": {"a": 8.69, "c": 5.479}, "sites": [["Rb", "8c", 0.098, 0.3, 0], ["Np", "2a", 0, 0, 0.4813], ["O", "2a", 0, 0, 0.096], ["O", "8c", 0.0731, 0.218, 0.499]], "relaxed_in": "r²SCAN+U (U = 1 eV on Np)", "starting_structure": "a calculated one from the Alexandria database"}, "values": {"sites": {"Np": {"isomer_shift_mm_per_s": -55, "quadrupole_coupling_mm_per_s": null}}}, "ground_state": {"method": "r²SCAN+U", "program": "dft", "energy_above_hull_meV_per_atom": 8, "magnetic_order": "antiferromagnetic"}, "notes_on_the_results": {"notes": ["At Np the calculation gives a quadrupole coupling eQVzz of +123.17 mm/s, from Vzz = +62.9 along c (towards a neighbouring O) and η = 0, with Vzz in 10²¹ V/m².", "No quadrupole coupling is given as a value, since the f shell may be partly filled, and this calculation can't be relied on for which of its orbitals are filled.", "No hyperfine field is given, since at Np it usually comes mostly from the 5f electrons' orbital moment, which needs spin–orbit coupling.", "The remaining notes are on the crystal's structure and ground state.", "The electrons with a U may settle in several states, and this is the lowest that a search found in this cell."]}, "run_times": {"this_property": ["r²SCAN single point, 2 runs (20 atoms, spin-polarised): 24 s (36 k-points) and 68 s (120 k-points) on 16 vCPUs (AMD EPYC).", "r²SCAN single point with electric field gradients (20 atoms, 120 k-points, spin-polarised, 800 eV cutoff): 3.2 min on 16 vCPUs (AMD EPYC).", "Together these used 76 vCPU-minutes."]}}